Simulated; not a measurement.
{"formula": "BaBr2", "space_group": "Pnma", "property": "relaxed structure and ground state", "method": {"name": "optB88-vdW", "program": "VASP 6.6.1", "in_general": "The crystal is relaxed with density functional theory in VASP, a plane-wave PAW code, using optB88-vdW, a nonlocal van der Waals functional, with spin. DFT starts from a learned potential's guess (PET-MAD or PET-OMat) where that lies near the starting structure, and from the starting structure too where the guess goes far. A few collinear magnetic orders are tried wherever a moment survives, and the relaxation keeps the starting symmetry unless such an order lowers it. All this is at 0 K, for perfectly ordered crystals, without zero-point energy, spin–orbit coupling or a Hubbard U. VASP gives the energies, forces and stresses, and our own optimiser moves the atoms and the cell, with the stress corrected for the finite cutoff."}, "structure": {"cell": {"a": 8.261, "b": 4.949, "c": 9.958}, "sites": [["Ba", "4c", 0.2481, 0.25, 0.119], ["Br", "4c", 0.0289, 0.25, 0.8297], ["Br", "4c", 0.1437, 0.25, 0.4304]], "relaxed_in": "optB88-vdW", "starting_structure": "a measured one from the Crystallography Open Database", "before_relaxation": {"space_group": "Pnma", "cell": {"a": 8.276, "b": 4.956, "c": 9.919}, "sites": [["Ba", "4c", 0.2447, 0.25, 0.1149], ["Br", "4c", 0.0284, 0.25, 0.8401], ["Br", "4c", 0.1422, 0.25, 0.4272]]}}, "values": {"volume_Å3_per_atom": 33.93, "density_g_per_cm3": 4.85, "formation_energy_eV_per_atom": -2.367, "band_gap_eV": 4.21, "least_direct_gap_eV": 4.21, "magnetic_order": "none"}, "measured": ["Measured at an unlisted temperature: a = 8.276 Å, b = 4.956 Å and c = 9.919 Å (Brackett et al., Journal of Physical Chemistry 67, 2132, 1963; COD 1527183). The relaxed volume is 0.1% larger. In the measured cell, the relaxed fractional coordinates put every atom within 0.11 Å of its measured place."], "notes_on_the_results": {"notes": ["Relaxed BaBr₂: space group Pnma, 12 atoms in the primitive cell, 33.93 Å³ per atom, 4.85 g/cm³", "Neighbours: Ba has 9 Br at 3.22 to 3.73 Å. Br1 has 5 Ba (1 at 3.40, 2 at 3.41 and 2 at 3.73 Å). Br2 has 4 Ba (1 at 3.22, 2 at 3.23 and 1 at 3.30 Å).", "Formation energy: −2.367 eV per atom, from bcc Ba (space group Im-3m) and solid Br₂ (space group Cmce).", "Magnetism: no moments survive from a start with parallel spins.", "Band gap (optB88-vdW): 4.21 eV, direct, at Γ."]}, "run_times": {"this_calculation": ["VASP, optB88-vdW single point, 2 runs (12 atoms): 59 s (12 k-points, spin-polarised, light settings) and 86 s (54 k-points) on 16 vCPUs (AMD EPYC).", "The learned potential PET-OMat, finite-difference Hessian to precondition DFT's relaxation (12 atoms): 11 s on 4 vCPUs (AMD EPYC).", "VASP, optB88-vdW relaxation (12 atoms, 12 k-points, 4 steps): 2.5 min on 16 vCPUs (AMD EPYC).", "VASP, optB88-vdW single point with band energies (12 atoms, 24 k-points, bands at 68 k-points): 2.9 min on 16 vCPUs (AMD EPYC).", "Together these used 2.1 vCPU-hours."]}}